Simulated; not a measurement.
{"material": "amorphous B₀.₇Sc₀.₃O₁.₅ on 4H-SiC", "family": "amorphous insulators on GaN and silicon carbide", "design": {"channel": "4H-SiC", "host": "B", "guest": "Sc", "share": 0.3, "nitrogen": 0}, "what": "one cell of amorphous B₀.₇Sc₀.₃O₁.₅", "formula": "Sc15B35O75", "method": "Quenched from the melt with the learned potential PET-MAD, which also gave the vibrations, and relaxed with its cell in r²SCAN (our DFT code). The gap with vibrations is from one snapshot, so its difference from the gap at rest is noisy. A gap is at Γ. It passes over one filled level for every 20 anions, and up to as many empty ones that are spread over fewer than ten atoms. The optical permittivity is from r²SCAN in VASP.", "check_against_measurements": {"summary": "Barriers for holes were compared with 18 photoemission values from three groups, mostly of simple oxides on GaN. A change of insulator within one group's values was 0.63 eV off, against 1.03 eV for predicting no change, but among the metal oxides alone it was hardly better than predicting no change. Barriers for electrons failed the same check (1.6 eV off, no better than no change), and oxynitrides, the interface's own dipole and the other properties are unchecked.", "properties": {"barrier for holes": {"bar": "missed, with an error in a change of 0.63 eV, where 0.5 was allowed and predicting no change gives 1.03", "least_change_taken_as_resolved": "0.65 eV"}}, "failed": {"barrier for electrons": "an error in a change of 1.63 eV, against a bar of 0.50 and 1.60 for predicting no change"}}, "known_limit": "Against 12 measured cases on GaN and SiC, ten of this method's conduction edges were within about 0.8 eV, as often high as low. MgO's was about 3 eV too low, and that of an oxide of Al and Ti 1.5 eV too high. So a change in the barrier for electrons between insulators was no better than predicting none.", "caveats": ["By our own rule, a cell is partly crystallised if its cations' strongest Bragg peak is over half a perfect crystal's. Glassy ones have 0.15 to 0.4 of it, and some lie between.", "The hybrid's gaps of these glasses can miss those of real films by about 2 eV either way. Silica's is 9.9 eV against a measured 8.9 (Afanas'ev and Stesmans, 2000), and MgO's barriers on GaN are 2.3 eV for holes and 0.1 for electrons, against a measured 1.2 and 2.8 (Supardan and colleagues, 2019)."], "quench_ps": 14.7, "partly_crystallised": false, "density_g_cm3": 2.249, "optical_permittivity_zz": 2.561, "gap_ev": {"r2scan": 5.087, "hse06": 6.453, "dielectric_dependent_pbe0": 8.784, "dielectric_dependent_pbe0_with_vibrations": 8.389}, "cations": {"B": {"anions_around": 3.0, "median_bond_angstrom": 1.369}, "Sc": {"anions_around": 5.8, "median_bond_angstrom": 2.1}}, "largest_force_left_ev_angstrom": 0.048, "structure_from_learned_potential": {"lattice_angstrom": [[11.916, 0.0, 0.0], [0.0, 11.916, 0.0], [0.0, 0.0, 11.916]], "sites_fractional": [["Sc", 0.0765, 0.7577, 0.2388], ["O", 0.327, 0.094, 0.4725], ["O", 0.986, 0.6936, 0.0762], ["O", 0.0776, 0.3426, 0.9414], ["O", 0.3584, 0.6877, 0.3347], ["O", 0.9761, 0.6166, 0.2754], ["O", 0.9124, 0.4262, 0.8827], ["Sc", 0.0389, 0.7637, 0.5039], ["O", 0.4208, 0.6905, 0.145], ["O", 0.1462, 0.0093, 0.4982], ["O", 0.157, 0.7399, 0.6366], ["O", 0.1028, 0.8886, 0.1157], ["O", 0.1065, 0.4461, 0.6775], ["O", 0.2838, 0.3799, 0.3587], ["B", 0.6343, 0.8312, 0.6149], ["O", 0.3727, 0.5761, 0.9125], ["B", 0.4093, 0.1545, 0.534], ["B", 0.9206, 0.2001, 0.5531], ["Sc", 0.8725, 0.573, 0.1366], ["Sc", 0.2486, 0.6218, 0.0182], ["O", 0.7085, 0.1178, 0.0337], ["B", 0.4142, 0.7875, 0.0797], ["Sc", 0.1483, 0.3546, 0.1066], ["B", 0.4553, 0.9807, 0.1197], ["B", 0.9582, 0.5613, 0.3748], ["Sc", 0.4963, 0.6481, 0.4588], ["B", 0.2686, 0.3029, 0.7962], ["O", 0.5954, 0.572, 0.3035], ["O", 0.0552, 0.9634, 0.672], ["B", 0.7751, 0.2072, 0.0103], ["B", 0.2595, 0.6772, 0.4151], ["B", 0.6614, 0.6677, 0.2761], ["O", 0.7064, 0.4408, 0.2002], ["O", 0.9356, 0.7807, 0.6428], ["Sc", 0.5247, 0.3882, 0.5318], ["Sc", 0.1607, 0.0607, 0.7836], ["B", 0.7194, 0.1907, 0.4873], ["O", 0.7451, 0.8378, 0.6434], ["O", 0.4065, 0.4961, 0.4631], ["O", 0.722, 0.4611, 0.8236], ["B", 0.451, 0.609, 0.851], ["O", 0.1094, 0.3288, 0.4404], ["B", 0.1833, 0.3222, 0.357], ["O", 0.417, 0.2652, 0.5261], ["Sc", 0.3084, 0.1597, 0.2251], ["O", 0.2755, 0.2283, 0.0743], ["B", 0.6648, 0.8631, 0.3442], ["O", 0.5314, 0.6452, 0.7939], ["O", 0.1818, 0.2395, 0.7574], ["O", 0.9872, 0.1097, 0.558], ["B", 0.9865, 0.4054, 0.9733], ["B", 0.2468, 0.6732, 0.613], ["O", 0.5825, 0.7333, 0.5846], ["B", 0.2163, 0.4757, 0.698], ["B", 0.019, 0.7014, 0.9635], ["O", 0.1555, 0.9092, 0.8645], ["O", 0.2914, 0.4056, 0.7513], ["O", 0.2634, 0.0478, 0.6558], ["O", 0.7968, 0.5511, 0.9866], ["B", 0.6256, 0.465, 0.2804], ["O", 0.5335, 0.0626, 0.1069], ["O", 0.9945, 0.6053, 0.4783], ["B", 0.8085, 0.482, 0.9014], ["B", 0.6671, 0.2026, 0.6805], ["O", 0.4889, 0.8719, 0.1026], ["O", 0.9707, 0.8377, 0.3635], ["O", 0.831, 0.1881, 0.4781], ["O", 0.5667, 0.3766, 0.3305], ["B", 0.648, 0.0615, 0.3291], ["B", 0.9312, 0.1169, 0.904], ["O", 0.0015, 0.1433, 0.8171], ["O", 0.8762, 0.8797, 0.1947], ["O", 0.7605, 0.3113, 0.0607], ["O", 0.3297, 0.27, 0.8884], ["O", 0.9793, 0.4374, 0.0819], ["Sc", 0.0125, 0.4284, 0.5213], ["O", 0.5685, 0.9249, 0.6112], ["O", 0.1699, 0.2565, 0.2607], ["B", 0.2478, 0.0463, 0.5447], ["O", 0.7943, 0.6455, 0.6781], ["B", 0.6422, 0.0922, 0.1231], ["O", 0.6494, 0.1312, 0.42], ["O", 0.2232, 0.5594, 0.4139], ["Sc", 0.2258, 0.933, 0.0128], ["O", 0.9588, 0.7789, 0.9021], ["O", 0.2542, 0.0891, 0.9341], ["O", 0.3192, 0.7012, 0.5248], ["Sc", 0.949, 0.8851, 0.0471], ["O", 0.9384, 0.2958, 0.6148], ["B", 0.8246, 0.7515, 0.6552], ["O", 0.4816, 0.099, 0.6043], ["O", 0.5856, 0.2905, 0.1526], ["B", 0.304, 0.4783, 0.4145], ["O", 0.9156, 0.4569, 0.3833], ["O", 0.7508, 0.6664, 0.214], ["B", 0.6849, 0.3456, 0.1366], ["O", 0.6599, 0.0888, 0.6862], ["O", 0.7754, 0.871, 0.3676], ["O", 0.2664, 0.5756, 0.6691], ["O", 0.667, 0.254, 0.5729], ["O", 0.9343, 0.0215, 0.9621], ["O", 0.227, 0.6932, 0.1821], ["O", 0.1685, 0.7495, 0.3899], ["O", 0.4494, 0.2197, 0.2774], ["B", 0.0603, 0.0243, 0.5762], ["B", 0.57, 0.0358, 0.6321], ["O", 0.6833, 0.2677, 0.7726], ["B", 0.333, 0.689, 0.2233], ["B", 0.8744, 0.8633, 0.306], ["O", 0.3456, 0.0078, 0.1437], ["B", 0.6607, 0.3813, 0.7665], ["O", 0.6884, 0.0984, 0.2291], ["O", 0.5993, 0.9569, 0.3389], ["O", 0.2322, 0.4812, 0.0943], ["Sc", 0.6419, 0.5898, 0.6731], ["O", 0.5801, 0.4211, 0.6978], ["O", 0.6053, 0.5362, 0.5187], ["Sc", 0.0283, 0.309, 0.7729], ["Sc", 0.0615, 0.8144, 0.7635], ["B", 0.2886, 0.1934, 0.9647], ["O", 0.6125, 0.7585, 0.3347], ["O", 0.1131, 0.6548, 0.9202], ["B", 0.5293, 0.2921, 0.2547], ["O", 0.3306, 0.7979, 0.0042], ["O", 0.8592, 0.204, 0.935]]}, "structure_after_r2scan": {"lattice_angstrom": [[11.712, 0.001, -0.346], [0.001, 12.393, 0.035], [-0.346, 0.035, 11.468]], "sites_fractional": [["Sc", 0.07, 0.7591, 0.2379], ["O", 0.3206, 0.1181, 0.4378], ["O", 0.9626, 0.7081, 0.0692], ["O", 0.086, 0.3458, 0.9612], ["O", 0.3576, 0.7015, 0.3312], ["O", 0.9722, 0.6227, 0.2752], ["O", 0.9142, 0.4136, 0.8888], ["Sc", 0.0386, 0.7691, 0.5111], ["O", 0.4053, 0.7142, 0.1308], ["O", 0.139, 0.0365, 0.4585], ["O", 0.1692, 0.7374, 0.6495], ["O", 0.0855, 0.8881, 0.1247], ["O", 0.1073, 0.4554, 0.6981], ["O", 0.2491, 0.4108, 0.307], ["B", 0.6316, 0.8039, 0.6345], ["O", 0.3551, 0.6525, 0.8788], ["B", 0.4279, 0.1361, 0.5044], ["B", 0.9573, 0.1923, 0.5692], ["Sc", 0.8674, 0.58, 0.1284], ["Sc", 0.2379, 0.6507, 0.002], ["O", 0.7098, 0.1141, 0.0495], ["B", 0.3881, 0.8149, 0.0736], ["Sc", 0.1774, 0.3842, 0.1195], ["B", 0.4401, 0.9959, 0.1191], ["B", 0.966, 0.5652, 0.3768], ["Sc", 0.4922, 0.6433, 0.4574], ["B", 0.2818, 0.3185, 0.8142], ["O", 0.5855, 0.5671, 0.287], ["O", 0.0485, 0.9229, 0.5986], ["B", 0.7788, 0.1976, 0.0224], ["B", 0.2587, 0.6879, 0.4121], ["B", 0.651, 0.6609, 0.266], ["O", 0.6988, 0.4384, 0.1878], ["O", 0.9377, 0.7552, 0.659], ["Sc", 0.5099, 0.3873, 0.5067], ["Sc", 0.1696, 0.0908, 0.7683], ["B", 0.7648, 0.1415, 0.5115], ["O", 0.7454, 0.8083, 0.6669], ["O", 0.3899, 0.4916, 0.4403], ["O", 0.7221, 0.429, 0.8132], ["B", 0.4477, 0.6177, 0.8451], ["O", 0.1428, 0.3468, 0.4631], ["B", 0.1779, 0.3302, 0.3561], ["O", 0.4675, 0.2345, 0.5246], ["Sc", 0.297, 0.158, 0.2466], ["O", 0.2725, 0.2395, 0.0903], ["B", 0.6617, 0.8432, 0.346], ["O", 0.5431, 0.5898, 0.8132], ["O", 0.1949, 0.259, 0.7623], ["O", 0.0345, 0.114, 0.6073], ["B", 0.994, 0.4081, 0.9866], ["B", 0.2517, 0.6698, 0.6175], ["O", 0.5775, 0.7089, 0.6038], ["B", 0.2207, 0.4821, 0.712], ["B", 0.9966, 0.7374, 0.9606], ["O", 0.1454, 0.9443, 0.8414], ["O", 0.3005, 0.4213, 0.7765], ["O", 0.2609, 0.0702, 0.6273], ["O", 0.7894, 0.5367, 0.9751], ["B", 0.6184, 0.465, 0.2658], ["O", 0.5235, 0.0714, 0.108], ["O", 0.003, 0.6054, 0.4854], ["B", 0.806, 0.4624, 0.8969], ["B", 0.6581, 0.1686, 0.6953], ["O", 0.4696, 0.8917, 0.095], ["O", 0.9695, 0.8371, 0.3577], ["O", 0.8749, 0.1586, 0.4851], ["O", 0.5617, 0.3808, 0.3202], ["B", 0.6614, 0.0357, 0.3432], ["B", 0.9636, 0.1296, 0.9292], ["O", 0.0141, 0.1581, 0.8299], ["O", 0.8453, 0.9011, 0.2003], ["O", 0.7647, 0.302, 0.0639], ["O", 0.345, 0.2804, 0.909], ["O", 0.9914, 0.4548, 0.0913], ["Sc", 0.0226, 0.4333, 0.5272], ["O", 0.5678, 0.8956, 0.6262], ["O", 0.1578, 0.249, 0.2792], ["B", 0.2403, 0.0736, 0.5113], ["O", 0.7979, 0.6207, 0.6876], ["B", 0.6341, 0.0954, 0.1351], ["O", 0.6966, 0.0691, 0.4519], ["O", 0.2142, 0.5786, 0.3904], ["Sc", 0.1889, 0.9672, 0.0128], ["O", 0.9452, 0.8256, 0.9059], ["O", 0.2534, 0.1099, 0.9362], ["O", 0.3237, 0.6957, 0.5272], ["Sc", 0.9313, 0.9157, 0.0592], ["O", 0.9611, 0.2936, 0.6152], ["B", 0.827, 0.7247, 0.6716], ["O", 0.4793, 0.0407, 0.5355], ["O", 0.5865, 0.2823, 0.1481], ["B", 0.285, 0.4951, 0.3827], ["O", 0.9302, 0.4602, 0.3787], ["O", 0.7391, 0.664, 0.2026], ["B", 0.6843, 0.3397, 0.1322], ["O", 0.6075, 0.071, 0.7035], ["O", 0.774, 0.84, 0.3805], ["O", 0.2696, 0.5687, 0.6613], ["O", 0.7251, 0.1957, 0.6047], ["O", 0.0059, 0.0522, 0.0039], ["O", 0.2148, 0.6933, 0.176], ["O", 0.1689, 0.7622, 0.3948], ["O", 0.445, 0.2277, 0.2782], ["B", 0.0691, 0.0178, 0.5505], ["B", 0.5554, 0.004, 0.621], ["O", 0.6567, 0.2431, 0.7839], ["B", 0.3251, 0.7015, 0.2154], ["B", 0.8635, 0.8618, 0.3097], ["O", 0.3312, 0.0222, 0.1482], ["B", 0.6527, 0.3513, 0.7585], ["O", 0.6782, 0.0994, 0.2494], ["O", 0.6049, 0.9378, 0.3297], ["O", 0.2468, 0.5039, 0.0562], ["Sc", 0.6453, 0.5598, 0.6781], ["O", 0.5807, 0.3936, 0.6744], ["O", 0.5978, 0.5266, 0.5106], ["Sc", 0.0368, 0.3188, 0.7849], ["Sc", 0.0652, 0.8194, 0.7668], ["B", 0.2917, 0.2064, 0.9793], ["O", 0.604, 0.7445, 0.3325], ["O", 0.0894, 0.6958, 0.9078], ["B", 0.5264, 0.2918, 0.2476], ["O", 0.2908, 0.8304, 0.0087], ["O", 0.8654, 0.1861, 0.9515]]}, "run_times": ["r²SCAN and HSE06 on the channel's crystal in our DFT code (8 atoms): 8 s on 16 vCPUs (Intel Xeon).", "melt, quench and vibrations of the glass with PET-MAD, 6 runs (125 atoms): 2,438 to 2,941 s each on 4 vCPUs (AMD EPYC).", "r²SCAN relaxation of the glass in our DFT code, 6 runs (125 atoms): 363 to 1,267 s each on 16 vCPUs (AMD EPYC, Intel Xeon).", "levels of the glass in our DFT code, once with HSE06 and twice with dielectric-dependent PBE0, 6 runs (125 atoms): 294 to 540 s each on 16 vCPUs (AMD EPYC).", "melt and quench of the insulator on the channel with PET-MAD, 10 runs (295 atoms): 1,328 to 2,166 s each on 16 vCPUs (AMD EPYC).", "r²SCAN relaxation of the stack in our DFT code, 10 runs (391 atoms): 199 to 843 s each on 16 vCPUs (Intel Xeon)."]}